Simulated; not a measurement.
{"formula": "RbLiCoBr4", "space_group": "P2_1/m", "property": "altermagnetism and spin splitting", "method": {"name": "r²SCAN+U+rVV10 (U = 2.3 eV on Co)", "program": "dft", "known_error": "Its classing of a given order agreed with a second analysis for all 137 antiferromagnets in our tests, so it is as sure as the calculated order and structure."}, "notes": ["These values belong to the calculated collinear order, which may well not be the real one, and another order would have others.", "The remaining notes are on the crystal's structure and ground state.", "In our tests on five chlorides and bromides, the gap in r²SCAN with a U was up to 1.5 eV too narrow.", "r²SCAN+U+rVV10 can choose the wrong magnetic order, or give one to a crystal that really has none."], "values": {"is_altermagnet": false, "largest_spin_moment_within_a_sphere_μB": 2.59}, "structure": {"cell": {"a": 6.394, "b": 7.477, "c": 9.069, "beta": 105.78}, "sites": [["Rb", "2e", 0.2358, 0.25, 0.078], ["Li", "2e", 0.2996, 0.25, 0.6498], ["Co", "2e", 0.8122, 0.25, 0.6753], ["Br", "2e", 0.5082, 0.25, 0.4522], ["Br", "2e", 0.643, 0.25, 0.8879], ["Br", "4f", 0.0647, 0.0027, 0.7204]], "relaxed_in": "r²SCAN+U+rVV10 (U = 2.3 eV on Co)", "starting_structure": "a calculated one from the Alexandria database"}, "ground_state": {"method": "r²SCAN+U+rVV10", "program": "dft", "energy_above_hull_meV_per_atom": 40, "magnetic_order": "antiferromagnetic"}, "notes_on_the_results": {"notes": ["In the calculated order, spins are opposed in all of the Co–Co pairs at 5.75 Å and in all at 5.83 Å. The real crystal's pattern can be another.", "It isn't an altermagnet, since an inversion takes one spin's atoms to the other's, which makes the two spins' bands the same at every k-point. None of the orders that were searched is one."]}}